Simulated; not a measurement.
{"formula": "Co2VS3", "space_group": "P2_1/m", "property": "altermagnetism and spin splitting", "method": {"name": "r²SCAN+rVV10", "program": "dft", "known_error": "Its classing of a given order agreed with a second analysis for all 137 antiferromagnets in our tests, so it is as sure as the calculated order and structure."}, "notes": ["The remaining notes are on the crystal's structure and ground state.", "r²SCAN's large moments can open a gap in a chalcogenide or pnictide of Fe, Co or Ni that is really a metal, as FeSe is, though a real gap may also be over twice as wide.", "r²SCAN+rVV10 can choose the wrong magnetic order, or give one to a crystal that really has none.", "r²SCAN puts the magnetic metals Cr, Fe and Co too low in energy beside many of their compounds, so this crystal's energy above the hull may be too high."], "caution": "The crystal's structure or ground state is in some doubt; see the notes after the results.", "structure": {"cell": {"a": 6.545, "b": 3.435, "c": 9.134, "beta": 98.65}, "sites": [["Co", "2e", 0.0592, 0.25, 0.426], ["Co", "2e", 0.6285, 0.25, 0.0797], ["V", "2e", 0.2189, 0.25, 0.705], ["S", "2e", 0.5462, 0.25, 0.8327], ["S", "2e", 0.7261, 0.25, 0.4829], ["S", "2e", 0.9571, 0.25, 0.1797]], "relaxed_in": "r²SCAN+rVV10", "starting_structure": "a guess, made by putting other elements into a known structure and scaling its cell"}, "values": {"is_altermagnet": false, "largest_spin_moment_within_a_sphere_μB": 1.82}, "ground_state": {"method": "r²SCAN+rVV10", "program": "dft", "energy_above_hull_meV_per_atom": 139, "magnetic_order": "antiferromagnetic"}, "notes_on_the_results": {"notes": ["In the calculated order, spins are parallel out to 2.39 Å, and opposed in all of the Co1–V pairs at 2.60 Å and in all at 2.65 Å. An element's sites are numbered as they come in the structure. The real crystal's pattern can be another.", "It isn't an altermagnet, since a translation takes one spin's atoms to the other's, which makes the two spins' bands the same at every k-point. None of the orders that were searched is one.", "The remaining notes are on the crystal's structure and ground state.", "Against the structure on which the magnetic orders were first compared, the lowest one's relaxation strains the crystal by up to 1.5% and shifts atoms by up to 0.08 Å."]}}